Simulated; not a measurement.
{"series": "Knocking the modifier's own atom off bare Si(100), with buckled dimers (p(2×2)), along the normal (2 in the cell, or 1.7 per nm²)", "what_changes": "the modifier, and with it the site", "about": "These values are gathered from the members' own records, and the series may have further members that aren't given here. A pair of members is compared in the methods that have both. The methods disagree on it if two put it in opposite orders, each by more than any stated margin, and it's otherwise too close to tell if one is within that margin. Signs are counted likewise. A percentage is null where the mean size is within the margin. Agreement between methods doesn't show that they're right.", "quantities": [{"quantity": "the least kick that takes it off, in eV", "methods_and_checks": ["Molecular dynamics in r²SCAN in VASP, on few k-points, with each threshold found to within 3%. Where surfaces are compared, each has one site, chosen for its few bonds to the host, and beside a foreign atom if any is. It needn't be the easiest site. A group's atoms all get the same velocity, and the threshold for a recoil of just one of them could be quite different. A sample was searched again in other functionals. Three thresholds in r²SCAN were checked against electron-beam damage. A threshold's largest part is the energy to free an atom, which was checked by 24 elements' cohesive energies, without zero-point or spin–orbit terms. In r²SCAN those are a mean of 0.36 eV (6%) off, and the differences between elements 0.51 eV (25%), of which 94% have the right sign. The three thresholds meet the marks that were set beforehand, but those differences miss theirs, of 20%, so a comparison between elemental solids is rough."], "members": [{"member": "added Br: Br from atom 73, with 1 bond to Si", "r²SCAN": 4.76}, {"member": "added Cl: Cl from atom 72, with 1 bond to Si", "r²SCAN": 5.02}, {"member": "added F: F from atom 72, with 1 bond to Si", "r²SCAN": 6.68}, {"member": "added H: H from atom 72, with 1 bond to Si", "r²SCAN": 3.59, "PBEsol": 3.59, "RPBE": 3.4}]}, {"quantity": "the frozen removal energy, in eV", "methods_and_checks": ["In VASP, on few k-points. The energy to take the kicked atoms far away with every atom frozen, theirs and the slab's, as single points on the r²SCAN structure. The slab and the free atoms are each neutral, and each the lowest that a few starting spins led to. The other methods start from r²SCAN's electronic states, and only rVV10 has long-range dispersion. Nothing relaxes, so it's more than a desorption energy. It can't be measured."], "members": [{"member": "added Br: Br from atom 73, with 1 bond to Si", "r²SCAN": 3.64, "r²SCAN+rVV10": 3.76, "PBEsol": 3.81, "RPBE": 3.29, "HSE06": 3.59}, {"member": "added Cl: Cl from atom 72, with 1 bond to Si", "r²SCAN": 4.09, "r²SCAN+rVV10": 4.18, "PBEsol": 4.35, "RPBE": 3.86, "HSE06": 4.12}, {"member": "added F: F from atom 72, with 1 bond to Si", "r²SCAN": 5.74, "r²SCAN+rVV10": 5.78, "PBEsol": 6.08, "RPBE": 5.51, "HSE06": 5.64}, {"member": "added H: H from atom 72, with 1 bond to Si", "r²SCAN": 3.49, "r²SCAN+rVV10": 3.5, "PBEsol": 3.47, "RPBE": 3.33, "HSE06": 3.48}], "agreement": {"margin": 0.1, "all methods": {"on_each_member's_sign": {"agree": 4, "disagree": 0}, "on_each_pair's_order": {"agree": 5, "disagree": 0, "too_close_to_tell": 1}}, "r²SCAN+rVV10 against r²SCAN": {"on_each_member's_sign": {"agree": 4, "disagree": 0}, "on_each_pair's_order": {"agree": 6, "disagree": 0}, "mean_difference": 0.065, "mean_absolute_difference_as_percent_of_the_mean_size": 1.5, "mean_absolute_difference_in_changes_between_members_as_percent_of_their_mean_size": 5.3}, "PBEsol against r²SCAN": {"on_each_member's_sign": {"agree": 4, "disagree": 0}, "on_each_pair's_order": {"agree": 6, "disagree": 0}, "mean_difference": 0.187, "mean_absolute_difference_as_percent_of_the_mean_size": 4.7, "mean_absolute_difference_in_changes_between_members_as_percent_of_their_mean_size": 16.2}, "RPBE against r²SCAN": {"on_each_member's_sign": {"agree": 4, "disagree": 0}, "on_each_pair's_order": {"agree": 5, "disagree": 0, "too_close_to_tell": 1}, "mean_difference": -0.243, "mean_absolute_difference_as_percent_of_the_mean_size": 5.7, "mean_absolute_difference_in_changes_between_members_as_percent_of_their_mean_size": 7.9}, "HSE06 against r²SCAN": {"on_each_member's_sign": {"agree": 4, "disagree": 0}, "on_each_pair's_order": {"agree": 6, "disagree": 0}, "mean_difference": -0.0325, "mean_absolute_difference_as_percent_of_the_mean_size": 1.1, "mean_absolute_difference_in_changes_between_members_as_percent_of_their_mean_size": 6.0}}}]}